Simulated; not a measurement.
{"series": "β-Hydride elimination from NiPr2 in Zr(NiPr2)Z3, in the gas", "what_changes": "the ligand Z, which stays", "about": "These values are gathered from the members' own records, and the series may have further members that aren't given here. A pair of members is compared in the methods that have both. The methods disagree on it if two put it in opposite orders, each by more than any stated margin, and it's otherwise too close to tell if one is within that margin. Signs are counted likewise. A percentage is null where the mean size is within the margin. Agreement between methods doesn't show that they're right.", "quantities": [{"quantity": "the reaction's enthalpy at 298 K, in kJ/mol", "methods_and_checks": ["Single points, in Gaussian bases, on PBE0-D3(BJ) structures, with shared vibrational and spin–orbit terms. CCSD(T) is in a triple-zeta basis, with MP2's correction to quadruple zeta. A member may never have been made. The check that follows covers only the members that are marked as within it. On 16 measured enthalpies of reductive elimination (of H2, CH4, SiH4 or a halogen, mostly from groups 13 and 14), ωB97M-V is off by a mean of 11 kJ/mol (3.7%), and passes the marks that were set beforehand."], "members": [{"member": "ZrCl3(NiPr2) (Z = Cl)", "ωB97M-V": 216.1, "PBE0-D3(BJ)": 226.2, "r²SCAN-D4": 218.8, "ωB97M(2)": 226.2, "CCSD(T)": 225.1}, {"member": "Zr(NMe2)3(NiPr2) (Z = NMe2, dimethylamido)", "ωB97M-V": 168.0, "PBE0-D3(BJ)": 174.9, "r²SCAN-D4": 166.0, "ωB97M(2)": 171.2}, {"member": "Zr(NiPr2)4 (Z = NiPr2, diisopropylamido)", "ωB97M-V": 136.9, "PBE0-D3(BJ)": 132.6, "r²SCAN-D4": 122.1, "ωB97M(2)": 133.7}, {"member": "Zr(NiPr2)(OMe)3 (Z = OMe, methoxo)", "ωB97M-V": 163.2, "PBE0-D3(BJ)": 171.7, "r²SCAN-D4": 165.6, "ωB97M(2)": 167.5, "CCSD(T)": 170.5}], "agreement": {"margin": 4.0, "all methods": {"on_each_member's_sign": {"agree": 4, "disagree": 0}, "on_each_pair's_order": {"agree": 5, "disagree": 0, "too_close_to_tell": 1}}, "PBE0-D3(BJ) against ωB97M-V": {"on_each_member's_sign": {"agree": 4, "disagree": 0}, "on_each_pair's_order": {"agree": 5, "disagree": 0, "too_close_to_tell": 1}, "mean_difference": 5.3, "mean_absolute_difference_as_percent_of_the_mean_size": 4.4, "mean_absolute_difference_in_changes_between_members_as_percent_of_their_mean_size": 18.5}, "r²SCAN-D4 against ωB97M-V": {"on_each_member's_sign": {"agree": 4, "disagree": 0}, "on_each_pair's_order": {"agree": 5, "disagree": 0, "too_close_to_tell": 1}, "mean_difference": -2.92, "mean_absolute_difference_as_percent_of_the_mean_size": 3.2, "mean_absolute_difference_in_changes_between_members_as_percent_of_their_mean_size": 23.5}, "ωB97M(2) against ωB97M-V": {"on_each_member's_sign": {"agree": 4, "disagree": 0}, "on_each_pair's_order": {"agree": 5, "disagree": 0, "too_close_to_tell": 1}, "mean_difference": 3.6, "mean_absolute_difference_as_percent_of_the_mean_size": 3.0, "mean_absolute_difference_in_changes_between_members_as_percent_of_their_mean_size": 16.9}, "CCSD(T) against ωB97M-V": {"on_each_member's_sign": {"agree": 2, "disagree": 0}, "on_each_pair's_order": {"agree": 1, "disagree": 0}, "mean_difference": 8.15, "mean_absolute_difference_as_percent_of_the_mean_size": 4.3, "mean_absolute_difference_in_changes_between_members_as_percent_of_their_mean_size": 3.2}}}, {"quantity": "the saddle point's enthalpy over the separate reactants at 298 K, in kJ/mol", "methods_and_checks": ["Single points, in Gaussian bases, on PBE0-D3(BJ) structures, with shared vibrational and spin–orbit terms. CCSD(T) is in a triple-zeta basis, with MP2's correction to quadruple zeta. A member may never have been made. The check that follows covers only the members that are marked as within it. A check on 9 measured activation energies (of β-hydride elimination from alkyls of B, Al and Ga, and of the decay of SiH4, Si2H6 and GeH4) missed its marks, as only 5 gave a saddle in PBE0. With ωB97M-V added for such saddles, 9 of the same cases give one, and ωB97M-V is off by a mean of 10 kJ/mol (6.3%), and most on Si2H6, whose saddle lies under its products. Its changes between like molecules are 83% off, and too few are clear for a verdict."], "members": [{"member": "ZrCl3(NiPr2) (Z = Cl)", "note": "In enthalpy the saddle lies below the separate products, so parting those takes more than this barrier.", "ωB97M-V": 163.2, "PBE0-D3(BJ)": 170.3, "r²SCAN-D4": 162.8, "ωB97M(2)": 171.2, "CCSD(T)": 171.0}, {"member": "Zr(NMe2)3(NiPr2) (Z = NMe2, dimethylamido)", "note": "In enthalpy the saddle lies below the separate products, so parting those takes more than this barrier.", "ωB97M-V": 148.2, "PBE0-D3(BJ)": 154.2, "r²SCAN-D4": 146.2, "ωB97M(2)": 152.7}, {"member": "Zr(NiPr2)(OMe)3 (Z = OMe, methoxo)", "note": "In enthalpy the saddle lies below the separate products, so parting those takes more than this barrier.", "ωB97M-V": 149.1, "PBE0-D3(BJ)": 155.5, "r²SCAN-D4": 142.5, "ωB97M(2)": 153.7, "CCSD(T)": 154.8}], "agreement": {"margin": 4.0, "all methods": {"on_each_member's_sign": {"agree": 3, "disagree": 0}, "on_each_pair's_order": {"agree": 2, "disagree": 0, "too_close_to_tell": 1}}, "PBE0-D3(BJ) against ωB97M-V": {"on_each_member's_sign": {"agree": 3, "disagree": 0}, "on_each_pair's_order": {"agree": 2, "disagree": 0, "too_close_to_tell": 1}, "mean_difference": 6.5, "mean_absolute_difference_as_percent_of_the_mean_size": 4.2, "mean_absolute_difference_in_changes_between_members_as_percent_of_their_mean_size": 7.3}, "r²SCAN-D4 against ωB97M-V": {"on_each_member's_sign": {"agree": 3, "disagree": 0}, "on_each_pair's_order": {"agree": 2, "disagree": 0, "too_close_to_tell": 1}, "mean_difference": -3.0, "mean_absolute_difference_as_percent_of_the_mean_size": 2.0, "mean_absolute_difference_in_changes_between_members_as_percent_of_their_mean_size": 41.3}, "ωB97M(2) against ωB97M-V": {"on_each_member's_sign": {"agree": 3, "disagree": 0}, "on_each_pair's_order": {"agree": 2, "disagree": 0, "too_close_to_tell": 1}, "mean_difference": 5.7, "mean_absolute_difference_as_percent_of_the_mean_size": 3.7, "mean_absolute_difference_in_changes_between_members_as_percent_of_their_mean_size": 23.3}, "CCSD(T) against ωB97M-V": {"on_each_member's_sign": {"agree": 2, "disagree": 0}, "on_each_pair's_order": {"agree": 1, "disagree": 0}, "mean_difference": 6.75, "mean_absolute_difference_as_percent_of_the_mean_size": 4.3, "mean_absolute_difference_in_changes_between_members_as_percent_of_their_mean_size": 14.9}}}]}